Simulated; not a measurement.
{"series": "H₂ molecules in amorphous In–Ga oxide (In:Ga = 1:1)", "what_changes": "the site", "about": "These values are gathered from the members' own records, and the series may have further members that aren't given here. A pair of members is compared in the methods that have both. The methods disagree on it if two put it in opposite orders, each by more than any stated margin, and it's otherwise too close to tell if one is within that margin. Signs are counted likewise. A percentage is null where the mean size is within the margin. Agreement between methods doesn't show that they're right.", "quantities": [{"quantity": "the formation energy at charge 0, where H₂ stays whole, in eV", "methods_and_checks": ["Plane-wave PAW DFT, in periodic amorphous cells of about 72 metal atoms that a learned potential quenched and r²SCAN relaxed. r²SCAN found the structures, and the hybrids are single points there. DD-PBE0 has 1/ε∞ of exact exchange, and HISS is a double range-separated hybrid. \"HSE06, relaxed\" is no single point, but has each structure converged again in HSE06. At each charge DFT relaxed starting structures about the site, and for a full shell that stayed there a learned potential proposed more. The lowest form at the site was taken, which needn't be the lowest in the cell. Where hops were searched, it then settled, step by step, into any lower minimum that it reaches with its electrons kept, either over less than 0.2 eV or, if that minimum is no hop away, by a way no higher than its lowest hop. Values are for the settled form unless they say otherwise. Only intact H₂ was searched, and a split pair may lie lower. Its turning is treated as a harmonic vibration, which is crude in a wide void. A formation energy has the Fermi level at the conduction edge, counts O from ½O₂ and H from ½H₂ at rest, and has Kumagai and Oba's correction for a charge's images. A level (q/q′) is the Fermi level at which those charges tie. Levels are counted from the same method's conduction edge in the perfect cell, with its atoms at rest, so a negative one is in the gap and a positive one in the band. A site that has no such form, as one that traps nothing, has no value. From each method's conduction edge, 29 levels lay on average 0.57 eV higher in r²SCAN than in the RPA with G₀W₀'s edge, and 0.40 higher in HSE06 (19 and 14% of G₀W₀'s gap). DD-PBE0's and HISS's differed from the RPA's by 2 and 5% of it (root mean squares), though their gaps are 17% wider. In a larger sample r²SCAN's offset from the RPA was about 60% greater in Ga₂O₃ than in In-rich films, and HSE06's 35% (from seven and eight levels), so both probably understate a fall in levels with Ga. Shallow forms may ionise in a larger cell, and are commonest in films with little Ga. We found no measured energy of H₂ in such a film, so that is unchecked. In crystalline ZnO, r²SCAN's harmonic H–H stretch was 1.4% under the one that measured lines imply."], "members": [{"member": "cell 1, site 130", "r²SCAN": 0.14, "HSE06": 0.24, "DD-PBE0": 0.23, "HISS": 0.16}, {"member": "cell 2, site 78", "r²SCAN": 0.11, "HSE06": 0.24, "DD-PBE0": 0.23, "HISS": 0.2}, {"member": "cell 3, site 175", "r²SCAN": 0.06, "HSE06": 0.16, "DD-PBE0": 0.15, "HISS": 0.09, "HSE06, relaxed": 0.17}, {"member": "cell 4, site 160", "r²SCAN": 0.1, "HSE06": 0.2, "DD-PBE0": 0.19, "HISS": 0.15, "HSE06, relaxed": 0.2}, {"member": "cell 5, site 128", "r²SCAN": 0.45, "HSE06": 0.58, "DD-PBE0": 0.57, "HISS": 0.59, "HSE06, relaxed": 0.58}, {"member": "cell 6, site 174", "r²SCAN": 0.01, "HSE06": 0.12, "DD-PBE0": 0.11, "HISS": 0.06, "HSE06, relaxed": 0.12}, {"member": "cell 8, site 135", "DD-PBE0": 0.49}]}, {"quantity": "the barrier of the lowest hop found at charge 0 (from H₂ to one H on metal and a hydroxyl), in eV", "methods_and_checks": ["Plane-wave PAW DFT, in periodic amorphous cells of about 72 metal atoms that a learned potential quenched and r²SCAN relaxed. r²SCAN found the structures, and the hybrids are single points there. DD-PBE0 has 1/ε∞ of exact exchange, and HISS is a double range-separated hybrid. \"HSE06, relaxed\" is no single point, but has each structure converged again in HSE06. At each charge DFT relaxed starting structures about the site, and for a full shell that stayed there a learned potential proposed more. The lowest form at the site was taken, which needn't be the lowest in the cell. Where hops were searched, it then settled, step by step, into any lower minimum that it reaches with its electrons kept, either over less than 0.2 eV or, if that minimum is no hop away, by a way no higher than its lowest hop. Values are for the settled form unless they say otherwise. Only intact H₂ was searched, and a split pair may lie lower. Its turning is treated as a harmonic vibration, which is crude in a wide void. A hop moves an O or H by over 1.5 Å to another site, or changes what an H is bonded to. It keeps any trapped electrons at every minimum and saddle on its way, and in r²SCAN has a barrier back of at least 0.15 eV. Its barrier is r²SCAN's highest saddle over the start, with no zero-point energy or correction for images. Where it has several, those within 0.1 eV of that one were tested too, and some lower ones, as where its prefactor is large. Its rate adds the waiting time over any of them that lengthens the wait by a quarter or more in some method. An untested one may still be the slowest. A rate is along that one way, and counts no time in any minimum but the start. A hop's end may fall further. A single hop may be undone, so these aren't the activation energies of diffusion. A hop is a site's lowest of its sort in r²SCAN, even where the defect would sooner ionise. A site has no value where none of that sort was converged, and may have none where its search suggests a lower one, so those that have one needn't be typical. Nor has it one in a method in which the hop is shallow, with a filled level at its start or a counted saddle over the conduction edge or within 0.3 eV of it. Against the RPA at the same structures, 36 barriers of defects with H were on average 12% lower in r²SCAN, and 7 to 8% in HSE06 and DD-PBE0, while HISS's scattered by 12%. For 24 of bare vacancies, the root mean square difference was 5% in HSE06 and DD-PBE0, 10% in r²SCAN and 14% in HISS. Converged again in cells eight times as large, in r²SCAN at the lower cutoff, 61 barriers moved by 0.10 eV (root mean square; 12% of their mean), and most where the defect rearranges the film widely. Nine more had saddles whose filled level lay over r²SCAN's conduction edge or within 0.3 eV of it, and at least four of those ionised. Even with their electrons kept at the defect, the nine fell by 25% on average (17% in HSE06 at those structures), and two by over 75%. We found no measured barrier or rate that is known to be this defect's, so these values are unchecked. Models of films' anneals and transistors' drift that were built on like calculations have missed their tests against measurements."], "members": [{"member": "cell 1, site 130", "r²SCAN": 0.62, "HSE06, relaxed": 0.5}, {"member": "cell 2, site 78", "r²SCAN": 0.54, "HSE06": 0.55, "HISS": 0.64, "HSE06, relaxed": 0.55}, {"member": "cell 3, site 175", "HISS": 0.4, "HSE06, relaxed": 0.4}, {"member": "cell 4, site 160", "r²SCAN": 0.5, "HSE06": 0.51, "HSE06, relaxed": 0.51}, {"member": "cell 5, site 128", "r²SCAN": 0.66}, {"member": "cell 6, site 174", "r²SCAN": 0.55, "HSE06": 0.6, "DD-PBE0": 0.61, "HISS": 0.68, "HSE06, relaxed": 0.61}, {"member": "cell 8, site 135", "r²SCAN": 0.76, "HSE06": 0.74, "DD-PBE0": 0.75, "HISS": 0.91, "HSE06, relaxed": 0.73}]}, {"quantity": "the barrier of the lowest hop found at charge 0 (H₂ moves to another place), in eV", "methods_and_checks": ["Plane-wave PAW DFT, in periodic amorphous cells of about 72 metal atoms that a learned potential quenched and r²SCAN relaxed. r²SCAN found the structures, and the hybrids are single points there. DD-PBE0 has 1/ε∞ of exact exchange, and HISS is a double range-separated hybrid. \"HSE06, relaxed\" is no single point, but has each structure converged again in HSE06. At each charge DFT relaxed starting structures about the site, and for a full shell that stayed there a learned potential proposed more. The lowest form at the site was taken, which needn't be the lowest in the cell. Where hops were searched, it then settled, step by step, into any lower minimum that it reaches with its electrons kept, either over less than 0.2 eV or, if that minimum is no hop away, by a way no higher than its lowest hop. Values are for the settled form unless they say otherwise. Only intact H₂ was searched, and a split pair may lie lower. Its turning is treated as a harmonic vibration, which is crude in a wide void. A hop moves an O or H by over 1.5 Å to another site, or changes what an H is bonded to. It keeps any trapped electrons at every minimum and saddle on its way, and in r²SCAN has a barrier back of at least 0.15 eV. Its barrier is r²SCAN's highest saddle over the start, with no zero-point energy or correction for images. Where it has several, those within 0.1 eV of that one were tested too, and some lower ones, as where its prefactor is large. Its rate adds the waiting time over any of them that lengthens the wait by a quarter or more in some method. An untested one may still be the slowest. A rate is along that one way, and counts no time in any minimum but the start. A hop's end may fall further. A single hop may be undone, so these aren't the activation energies of diffusion. A hop is a site's lowest of its sort in r²SCAN, even where the defect would sooner ionise. A site has no value where none of that sort was converged, and may have none where its search suggests a lower one, so those that have one needn't be typical. Nor has it one in a method in which the hop is shallow, with a filled level at its start or a counted saddle over the conduction edge or within 0.3 eV of it. Against the RPA at the same structures, 36 barriers of defects with H were on average 12% lower in r²SCAN, and 7 to 8% in HSE06 and DD-PBE0, while HISS's scattered by 12%. For 24 of bare vacancies, the root mean square difference was 5% in HSE06 and DD-PBE0, 10% in r²SCAN and 14% in HISS. Converged again in cells eight times as large, in r²SCAN at the lower cutoff, 61 barriers moved by 0.10 eV (root mean square; 12% of their mean), and most where the defect rearranges the film widely. Nine more had saddles whose filled level lay over r²SCAN's conduction edge or within 0.3 eV of it, and at least four of those ionised. Even with their electrons kept at the defect, the nine fell by 25% on average (17% in HSE06 at those structures), and two by over 75%. We found no measured barrier or rate that is known to be this defect's, so these values are unchecked. Models of films' anneals and transistors' drift that were built on like calculations have missed their tests against measurements."], "members": [{"member": "cell 1, site 130", "r²SCAN": 1.57, "HSE06": 1.52, "DD-PBE0": 1.52, "HISS": 1.55, "HSE06, relaxed": 1.51}, {"member": "cell 2, site 78", "r²SCAN": 0.97, "HSE06": 1.03, "DD-PBE0": 1.04, "HISS": 1.11, "HSE06, relaxed": 1.04}, {"member": "cell 3, site 175", "r²SCAN": 0.58, "HSE06": 0.5, "DD-PBE0": 0.48, "HISS": 0.4, "HSE06, relaxed": 0.5}, {"member": "cell 4, site 160", "r²SCAN": 0.99, "HSE06": 0.98, "DD-PBE0": 0.98, "HISS": 1.0, "HSE06, relaxed": 0.98}, {"member": "cell 5, site 128", "r²SCAN": 0.36, "HSE06": 0.34, "DD-PBE0": 0.33, "HISS": 0.31, "HSE06, relaxed": 0.34}, {"member": "cell 6, site 174", "r²SCAN": 1.07, "HSE06": 1.06, "DD-PBE0": 1.06, "HISS": 1.06, "HSE06, relaxed": 1.06}, {"member": "cell 8, site 135", "r²SCAN": 1.08, "HSE06": 1.11, "DD-PBE0": 1.13, "HISS": 1.25, "HSE06, relaxed": 1.1}], "agreement": {"margin": 0.05, "all methods": {"on_each_member's_sign": {"agree": 7, "disagree": 0}, "on_each_pair's_order": {"agree": 18, "disagree": 0, "too_close_to_tell": 3}}, "HSE06 against r²SCAN": {"on_each_member's_sign": {"agree": 7, "disagree": 0}, "on_each_pair's_order": {"agree": 18, "disagree": 0, "too_close_to_tell": 3}, "mean_difference": -0.0114, "mean_absolute_difference_as_percent_of_the_mean_size": 3.9, "mean_absolute_difference_in_changes_between_members_as_percent_of_their_mean_size": 12.5}, "DD-PBE0 against r²SCAN": {"on_each_member's_sign": {"agree": 7, "disagree": 0}, "on_each_pair's_order": {"agree": 18, "disagree": 0, "too_close_to_tell": 3}, "mean_difference": -0.0114, "mean_absolute_difference_as_percent_of_the_mean_size": 4.8, "mean_absolute_difference_in_changes_between_members_as_percent_of_their_mean_size": 15.4}, "HISS against r²SCAN": {"on_each_member's_sign": {"agree": 7, "disagree": 0}, "on_each_pair's_order": {"agree": 18, "disagree": 0, "too_close_to_tell": 3}, "mean_difference": 0.00857, "mean_absolute_difference_as_percent_of_the_mean_size": 8.8, "mean_absolute_difference_in_changes_between_members_as_percent_of_their_mean_size": 30.9}, "HSE06, relaxed against r²SCAN": {"on_each_member's_sign": {"agree": 7, "disagree": 0}, "on_each_pair's_order": {"agree": 18, "disagree": 0, "too_close_to_tell": 3}, "mean_difference": -0.0129, "mean_absolute_difference_as_percent_of_the_mean_size": 4.1, "mean_absolute_difference_in_changes_between_members_as_percent_of_their_mean_size": 13.1}}}]}